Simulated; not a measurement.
{"formula": "Ba6HfO8", "space_group": "Fm-3m", "property": "infrared spectrum", "method": {"name": "r²SCAN, from the harmonic vibrations at Γ and the Born charges", "program": "dft", "known_error": "In our tests of r²SCAN on 200 measured infrared and Raman lines of 41 crystals, half of the frequencies were within 1.6% and nine in ten within 7%, soft ones worst, but no intensity was compared with a measurement."}, "notes": ["By symmetry, the optical modes are A1g + Eg + 2T2g, seen in Raman spectra alone; 6T1u, seen in infrared spectra alone; and A2u + Eu + T1g + 3T2u, seen in neither.", "Only a few kinds of bond are examined in naming a mode's motion, so it may also stretch others.", "The lines are at their harmonic, transverse frequencies. Stability away from Γ wasn't calculated. Intensities are areas, averaged over directions and for a mole of the formula as it's written. A relative one has the largest as 100, and is null where symmetry forbids the line. Only the main shares of the kinetic energy are given.", "The values leave out spin–orbit coupling.", "The remaining notes are on the crystal's structure and ground state.", "The gap in r²SCAN is typically 20 to 30% too narrow, by our tests."], "values": {"infrared_active_lines": 6, "strongest_line_cm-1": 254, "its_intensity_km_per_mol": 4573, "total_intensity_km_per_mol": 11315, "highest_polar_longitudinal_frequency_cm-1": 460, "lines": [{"frequency_cm-1": 25, "symmetry": "T2u", "relative_intensity": null, "raman_active": false, "kinetic_energy": "Ba 99%"}, {"frequency_cm-1": 78, "symmetry": "T2u", "relative_intensity": null, "raman_active": false, "kinetic_energy": "Ba 100%"}, {"frequency_cm-1": 84, "symmetry": "Eu", "relative_intensity": null, "raman_active": false, "kinetic_energy": "Ba 100%"}, {"frequency_cm-1": 88, "symmetry": "T1u", "relative_intensity": 3, "raman_active": false, "kinetic_energy": "Ba 46%, Hf 45%"}, {"frequency_cm-1": 111, "symmetry": "T1u", "relative_intensity": 2, "raman_active": false, "kinetic_energy": "Ba 86%"}, {"frequency_cm-1": 140, "symmetry": "T1u", "relative_intensity": 74, "raman_active": false, "kinetic_energy": "Ba 67%, O 26%"}, {"frequency_cm-1": 179, "symmetry": "A2u", "relative_intensity": null, "raman_active": false, "kinetic_energy": "Ba 100%"}, {"frequency_cm-1": 184, "symmetry": "T1u", "relative_intensity": 68, "raman_active": false, "kinetic_energy": "O 82%, Ba 17%"}, {"frequency_cm-1": 216, "symmetry": "T2u", "relative_intensity": null, "raman_active": false, "kinetic_energy": "O 99%", "motion": "bends HfO₆ groups"}, {"frequency_cm-1": 231, "symmetry": "T1g", "relative_intensity": null, "raman_active": false, "kinetic_energy": "O 100%", "motion": "turns HfO₆ groups"}, {"frequency_cm-1": 254, "symmetry": "T1u", "relative_intensity": 100, "raman_active": false, "kinetic_energy": "O 59%, Hf 31%"}, {"frequency_cm-1": 292, "symmetry": "T2g", "relative_intensity": null, "raman_active": true, "kinetic_energy": "O 100%"}, {"frequency_cm-1": 344, "symmetry": "T1u", "relative_intensity": 0, "raman_active": false, "kinetic_energy": "O 99%", "motion": "bends HfO₆ groups"}, {"frequency_cm-1": 378, "symmetry": "Eg", "relative_intensity": null, "raman_active": true, "kinetic_energy": "O 100%", "motion": "stretches Hf–O antisymmetrically"}, {"frequency_cm-1": 429, "symmetry": "T2g", "relative_intensity": null, "raman_active": true, "kinetic_energy": "O 100%", "motion": "bends HfO₆ groups"}, {"frequency_cm-1": 555, "symmetry": "A1g", "relative_intensity": null, "raman_active": true, "kinetic_energy": "O 100%", "motion": "stretches Hf–O symmetrically"}]}, "structure": {"cell": {"a": 10.761}, "sites": [["Ba", "24d", 0, 0.25, 0.25], ["Hf", "4a", 0, 0, 0], ["O", "8c", 0.25, 0.25, 0.25], ["O", "24e", 0.1992, 0, 0]], "relaxed_in": "r²SCAN", "starting_structure": "a calculated one from the Alexandria database"}, "ground_state": {"method": "r²SCAN", "program": "dft", "energy_above_hull_meV_per_atom": 67, "magnetic_order": "none"}, "notes_on_the_results": {"notes": ["The Born charges, as means over directions and each element's atoms, are 2.71 for Ba, 4.53 for Hf and −2.60 for O. A line's dipole needn't follow from the mean Born charges, since their principal values run from 1.79 to 3.52 for Ba. A flat surface's strongest phonon polariton, at which the permittivity is −1, lies at 419 cm⁻¹."]}, "run_times": {"this_property": ["r²SCAN DFPT Γ-point phonons, permittivity and Born charges with their ground state (15 atoms, 4×4×4 k-mesh, further k-points of its own for the field's response): 41 s on 16 vCPUs (AMD EPYC)."]}}